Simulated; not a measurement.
{"formula": "Ba3CaCo2O8", "space_group": "P-3m1", "property": "magnetic ground state among collinear orders", "method": {"name": "r²SCAN+U (U = 2.3 eV on Co)", "program": "dft", "known_error": "On oxides and halides with a U in our tests, it told rightly whether a magnet has a net moment or is an antiferromagnet in 158 of 184, missed measured ordered moments by 0.3 μB on average, and gave an order to 10 of 11 that really have none. Its competing phases and elements may have used one too. Put on one zero, their energies agreed within 0.13 meV per atom in nine of ten, but about one magnetic run in fifty ended in another state."}, "notes": ["The moments are spins alone, and a site's is that within a sphere whose radius is about 0.4 of its atom's shortest bond.", "A label such as O1 counts that element's sites, in the structure's order.", "In our tests on oxides, the gap in r²SCAN with a U missed measured ones by 0.5 eV on average, and was about as often too wide as too narrow."], "caution": "Some of these results are doubtful; see the notes after them.", "structure": {"cell": {"a": 5.906, "c": 7.522}, "sites": [["Ba", "1a", 0, 0, 0], ["Ba", "2d", "1/3", "2/3", 0.3451], ["Ca", "1b", 0, 0, 0.5], ["Co", "2d", "1/3", "2/3", 0.787], ["O", "2d", "1/3", "2/3", 0.0186], ["O", "6i", 0.1719, 0.8281, 0.6918]], "relaxed_in": "r²SCAN+U (U = 2.3 eV on Co)", "starting_structure": "a calculated one from the Alexandria database"}, "values": {"magnetic_order": "antiferromagnetic", "kind_of_order_is_decided_in_this_method": true, "net_moment_μB_per_formula_unit": 0.0, "site_moments_μB": {"Co": [2.95, -2.95], "O1": [0.44, -0.44], "O2": [0.33, -0.33]}, "list_of_orders": [{"order": "the ground state's order (spins opposed in 1/3 of the Co–Co pairs at 4.68 Å and 1/3 at 5.50 Å)", "energy_meV_per_magnetic_atom": -14.6}, {"order": "spins opposed in 2/3 of the Co–Co pairs at 4.68 Å and 1/3 at 5.50 Å", "energy_meV_per_magnetic_atom": -12.1}, {"order": "spins opposed in all of the Co–Co pairs at 4.68 Å and all at 5.50 Å", "energy_meV_per_magnetic_atom": -10.9}, {"order": "spins opposed in none of the Co–Co pairs at 4.68 Å and all at 5.50 Å", "energy_meV_per_magnetic_atom": -10.6}, {"order": "parallel spins", "energy_meV_per_magnetic_atom": 0}]}, "ground_state": {"method": "r²SCAN+U", "program": "dft", "energy_above_hull_meV_per_atom": 33}, "notes_on_the_results": {"notes": ["By their coarse meshes of k-points, the list's energies can be several meV off.", "Spins are opposed in 1/3 of the Co–Co pairs at 4.68 Å and in 1/3 at 5.50 Å. The spins form (100) layers 1.7 to 3.4 Å apart, two up and two down.", "This is the lowest state found from nine collinear starts. The list's distances and energies, per Co, are from rougher runs with fewer k-points, on the structure relaxed from parallel spins. With the full k-points, and relaxed only where that promised a gain, this state lies 14.5 meV per Co below parallel spins. Relaxing this order promised next to no gain, so its structure is the one to which the parallel start relaxed. The list leaves out further states, from −10.3 up."]}}